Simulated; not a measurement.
{"formula": "Zr2Mn", "space_group": "C2/m", "property": "electric field gradients and quadrupole couplings", "method": {"name": "r²SCAN", "program": "dft", "known_error": "In our tests on 74 crystals, none a known magnet or with a U, 83 quadrupole couplings lay typically 10% from the measured ones, but small ones can be far off, and in four salts with nearly degenerate d orbitals Fe's Mössbauer splittings were mostly 1.6 to 3 times too large."}, "notes": ["The gradients are for atoms at rest. Vzz is the tensor's principal value of largest size. A coupling is the size of eQVzz/h, for the isotope's tabulated quadrupole moment Q (Stone, IAEA, INDC(NDS)-0833, 2021). A site's number counts its element's sites in the structure's order.", "The gradients are those of the magnetic state, whose order, uneven filling of the orbitals or slight distortion can give a site a gradient or an asymmetry that the structure's symmetry forbids. Where it makes a site's atoms differ, the largest is given. An NQR line leaves out the hyperfine field of that order, which would split it.", "The remaining notes are on the crystal's structure and ground state.", "r²SCAN can give a metal moments that are too large, or that the real one lacks, and can choose the wrong order.", "r²SCAN's large moments on Mn made several metals' volumes over 5% too large in our tests."], "caution": "Some of these results are doubtful; see the notes after them.", "values": {"sites": {"Zr1": {"Vzz_1e21_V_per_m2": 1.14, "asymmetry": 0.26, "isotope": "91Zr", "quadrupole_coupling_size_MHz": 4.83, "highest_NQR_line_MHz": 1.43}, "Zr2": {"Vzz_1e21_V_per_m2": 5.41, "asymmetry": 0.39, "isotope": "91Zr", "quadrupole_coupling_size_MHz": 23.0, "highest_NQR_line_MHz": 6.72}, "Mn": {"Vzz_1e21_V_per_m2": 4.76, "asymmetry": 0.74, "Vzz_axis": "along b", "isotope": "55Mn", "quadrupole_coupling_size_MHz": 38.0, "highest_NQR_line_MHz": 10.5}}}, "structure": {"cell": {"a": 11.124, "b": 3.19, "c": 8.223, "beta": 121.85}, "sites": [["Zr", "4i", 0.0943, 0, 0.3559], ["Zr", "4i", 0.3527, 0, 0.9521], ["Mn", "4i", 0.3682, 0, 0.3342]], "relaxed_in": "r²SCAN", "starting_structure": "a guess, made by putting other elements into a known structure and scaling its cell"}, "ground_state": {"method": "r²SCAN", "program": "dft", "energy_above_hull_meV_per_atom": 77, "magnetic_order": "antiferromagnetic"}, "notes_on_the_results": {"notes": ["By Löwdin's projections, Mn's d orbitals hold 5.57 electrons, and dxy + dx²−y² − (dxz + dyz)/2 − dz² is +0.05, with z along the axis of Vzz. These counts move charge from anions to cations, so they compare only between sites with like neighbours, and to about 0.03 electron. A positive imbalance makes Vzz more positive, but uneven p orbitals, which aren't counted, often outweigh it.", "At Zr1 and Zr2, a coarser mesh of k-points may change the gradient by up to a quarter, or by 0.04 × 10²¹ V/m² where it is small.", "The remaining notes are on the crystal's structure and ground state.", "Another structure of this formula, one built by analogy in space group Fd-3m, lies 24 meV per atom below the crystal."]}, "run_times": {"this_property": ["r²SCAN single point with electric field gradients, 2 runs (12 atoms, spin-polarised): 15 s (360 k-points) and 68 s (780 k-points) on 16 vCPUs.", "r²SCAN single point (12 atoms, 400 k-points, spin-polarised): 33 s on 16 vCPUs (AMD EPYC).", "Together these used 31 vCPU-minutes."]}}